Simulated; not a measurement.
{"film": "amorphous In–Ga–Zn oxide (In:Ga:Zn = 2:1:3)", "defect": "one added H", "series": "Added H atoms in amorphous In–Ga–Zn oxide (In:Ga:Zn = 2:1:3), from site to site", "method": "Plane-wave PAW DFT in our DFT code, at the one k-point (¼, ¼, ¼) and at the film's own fixed lattice. r²SCAN found the structures, with the middle of a smooth cutoff at 330 eV in the searches and then at 540 eV. HSE06, DD-PBE0 and HISS are single points at those structures, at 510 eV. DD-PBE0 has 1/ε∞ = 0.26 of exact exchange, by the film's calculated ε∞, and HISS is a double range-separated hybrid. An even number of electrons was relaxed without spin, and then tested for a lower magnetic state in r²SCAN, but in the hybrids only at saddles with a narrow gap. \"HSE06, relaxed\" is no single point, but has each structure converged again in HSE06. At each charge DFT relaxed starting structures about the site, and for a full shell that stayed there a learned potential proposed more. The lowest form at the site was taken, which needn't be the lowest in the cell. Where hops were searched, it then settled, step by step, into any lower minimum that it reaches with its electrons kept, either over less than 0.2 eV or, if that minimum is no hop away, by a way no higher than its lowest hop. Values are for the settled form unless they say otherwise. H was searched throughout one sphere, of radius 3.5 Å about an O, so its forms lie at different places. At +1 it's a hydroxyl. At −1 it was searched as H⁻ on metal, and separately as a hydroxyl beside two electrons that metals trap within 4.2 Å of the H, and a level takes the lower of those in each method unless it says otherwise. That second search mostly began by drawing two metals together as the O between them made way. It had no learned potential, hops or settling, so how fast its form arises is unknown, and charge 0 wasn't started from it. A formation energy has the Fermi level at the conduction edge, counts O from ½O₂ and H from ½H₂ at rest, and has Kumagai and Oba's correction for a charge's images. A level (q/q′) is the Fermi level at which those charges tie. Levels are counted from the same method's conduction edge in the perfect cell, with its atoms at rest, so a negative one is in the gap and a positive one in the band. That edge is at Γ, from a 2×2×2 mesh. Electrons that spread over more than a quarter of the atoms are the band's, and give no value. Atoms' shares and charges, lengths and harmonic wavenumbers are r²SCAN's. A free energy adds the ideal gas and three modes for each atom that comes or goes, and no other change in the film's vibrations or edges. To see whether the glass itself had relaxed, each full shell's form was undone, with any missing O put back in the best of up to 25 holes. A form one hop away wasn't, and may include such a gain. It's the end of one of the lowest few hops, and others may end lower. In, Ga and Zn count as bonded to O within 2.65, 2.35 and 2.5 Å, and to H within 2.45, 2.2 and 2.25. A bond to O is broken or made if it passes that by 0.15 Å on both sides. Coordinates are in Å from the O, the vacant site, the H or the middle of two H.", "film's_making": "The film is modelled by 7 cubic, periodic and stoichiometric cells of 162 atoms, with no surface and no hydrogen of their own. A learned potential cooled each from a melt, at 10 K/ps from 1,900 to 700 K, at no pressure. 3 more of this film's cells were dropped for beginning to crystallise. r²SCAN relaxed the cells to zero pressure, though a cube keeps a shear stress of about 1 GPa, and aged them: it put a vacancy (neutral, and +2) or a proton at each O, or a hydride beside each metal atom, relaxed, undid that and relaxed again, and kept any form that was over 0.04 eV lower with no O–O or metal–metal bond. A wider search can still find lower ones. A sputtered or ALD film isn't made so, and its structure may differ.", "known_errors": "At 34 sites r²SCAN's search was repeated with twice the effort and another seed. Of their 60 forms, 49 kept their energy within 0.05 eV. Seven came out lower, by up to 0.4 eV (about 30% of r²SCAN's gap), and four higher, by up to 0.75. Forms in five compositions were relaxed again in cells eight times as large, in r²SCAN at the lower cutoff and with no new search. Some bare vacancies then gave their electrons to the band, and fell by 0.4 to 1.5 eV (30% of r²SCAN's gap or more), so the small cell can hold forms that a film wouldn't. They were all three neutral ones whose filled level lay within 0.3 eV of the conduction edge, three of 13 from there to 0.7, and seven of nine at +1 within 0.6, but none of 13 deeper forms. With electrons kept at the defect, 39 levels moved by 0.05 eV (root mean square; 4% of that gap), and 81 formation energies by 0.06, but 20 others, in which more than five atoms move over 0.5 Å, by 0.18 (15%). At the same structures, 16 r²SCAN levels differed in VASP by 0.04 eV, and 40 formation energies by 0.07 (root mean squares; 3 and 5% of the gap). From each method's conduction edge, 29 levels lay on average 0.57 eV higher in r²SCAN than in the RPA with G₀W₀'s edge, and 0.40 higher in HSE06 (19 and 14% of G₀W₀'s gap). DD-PBE0's and HISS's differed from the RPA's by 2 and 5% of it (root mean squares), though their gaps are 17% wider. Those tests were made before the hydroxyl was searched at −1. With about twice the starts its energy stayed within 0.05 eV at 17 of 24 sites, fell at six, by up to 0.3 eV (about 25% of r²SCAN's gap), and rose at one, by 0.4. A site then also starts from the whole cell's other minima, which lowered about one in eight, by a median of 0.3 eV and up to 1.2. Others may be missed by as much. In cells eight times as large, 20 forms with two electrons trapped beside one H were relaxed again too. Five of the nine whose filled level lay over r²SCAN's conduction edge or within 0.3 eV of it gave them to the band, but none of 11 deeper ones. With their electrons kept, their levels moved by 0.05 eV (root mean square; 3% of r²SCAN's gap). With the hydroxyl, 13 r²SCAN levels differed in VASP by 0.02 eV (2% of the gap), and 11 lay on average 0.57 eV over the RPA's, HSE06's 0.36 over, DD-PBE0's 0.04 under and HISS's 0.06 over (19, 12, 1 and 2% of G₀W₀'s gap). The correction for images puts its whole charge at the H, which by a model of two point charges lowers its level by about 0.02 eV.", "lab_check": "We found no measured thermodynamic level or formation energy of this defect in an amorphous film, so those and their trends with composition are unchecked. r²SCAN and HSE06 make H a shallow donor in crystalline ZnO, In₂O₃ and β-Ga₂O₃, as H or muonium is observed to be, while DD-PBE0 and HISS put its (+1/−1) level 0.3 eV under β-Ga₂O₃'s conduction edge. In dense amorphous InGaZnO₄ each method makes the lowest H⁺ stabler than the lowest H⁻ up to the conduction edge, in all eight cells, and in HSE06 no neutral atom was stable at any of 58 sites, as measured carriers and muons imply. A hydroxyl beside two trapped electrons, which was searched after that check, is stabler than the cell's lowest H⁺ at the edge in one of them in DD-PBE0 and HISS, and in none in r²SCAN or HSE06. With no bar set, H⁻'s filled level there (at the 50 or so sites where it stood out from the valence band) was on average 27% shallower in HSE06 than a measured state that grows with H but may be OH's, and 3 to 6% deeper in HISS and DD-PBE0. Five of hydrogen's harmonic wavenumbers in crystalline ZnO and In₂O₃ were 5.3% from measured ones in r²SCAN (root mean square, with the stretches' anharmonicity taken out), which just misses our bar of 5%. HSE06's gap of amorphous InGaZnO₄ is 21% under measured ones, and DD-PBE0's and HISS's are 8 to 9% over.", "cell": {"atoms": "In24 Ga12 Zn36 O90", "side_Å": 12.63, "film's_density_g/cm³": 6.06}, "site": "cell 4, site 155, an O that was chosen at random, apart from its cell's others", "cell's_gap_eV": {"r²SCAN": 1.13, "HSE06": 2.23, "DD-PBE0": 3.02, "HISS": 3.15, "HSE06, relaxed": 2.29}, "calculated_static_permittivity_in_the_correction": 14.4, "charges": [{"charge": "+1", "starting_structures": "58, of which 19 went to another place or bonding", "hydrogen_is": "a hydroxyl", "hydrogen": [{"nearest_O_Å": 1.005, "next_O_Å": 1.64, "between_those_O_Å": 2.63, "nearest_O's_metals": "In at 2.20 Å (5 O), Zn at 2.26 Å (5 O), In at 2.40 Å (6 O)", "Bader_charge_e": 0.61}], "from_the_chosen_site_Å": 1.22, "film's_change": {"furthest_move": "Zn by 0.39 Å", "bonds_broken": "1 Zn–O", "bonds_made": "1 Zn–O"}, "atoms_within_3.5_Å_xyz": "H 0.00 0.00 0.00; O 0.44 0.88 0.19; O -0.93 -1.31 -0.29; O 0.99 -0.79 -2.19; In -2.54 0.18 -0.12; In 0.20 0.96 2.37; Ga 0.51 -2.27 -1.16; Zn -0.81 2.42 -0.89; In 2.41 0.52 -1.13; O 0.19 -1.30 2.42; O -1.70 0.95 -2.12; Zn 0.03 0.77 -2.93; O -2.23 2.14 0.51; In -1.73 -2.29 1.43; O 1.64 -2.79 0.30; O 3.37 -0.47 0.52", "H's_wavenumbers_cm⁻¹": [2913, 1206, 1070], "formation_energy_eV": {"r²SCAN": -1.06, "HSE06": -0.92, "DD-PBE0": -0.58, "HISS": -0.58, "HSE06, relaxed": -0.85}, "of_which_the_images'_correction_in_r²SCAN_eV": 0.09, "to_add_for_a_free_energy_eV": {"for its H, against 0.05 bar of H₂": {"100 °C": 0.44, "250 °C": 0.57}}}, {"charge": "0", "searched_without": "any start from the hydroxyl beside trapped electrons, which with one electron may be a form too, and the lowest", "starting_structures": "2, of which 1 gave electrons to the conduction band", "no_form": "Its form gave its electrons to the conduction band at the full cutoff."}, {"charge": "−1", "searched_as": "H⁻ on metal", "starting_structures": "45, of which 5 went to another place or bonding and 11 gave electrons to the conduction band", "hydrogen_is": "H on metal", "hydrogen": [{"nearest_O_Å": 2.656, "its_metals": "Zn at 1.69 Å (3 O), Zn at 1.86 Å (4 O)", "Bader_charge_e": -0.44}], "from_the_chosen_site_Å": 5.14, "film's_change": {"furthest_move": "Zn by 1.61 Å", "move_over_0.5_Å": "1 Zn", "bonds_broken": "2 Zn–O", "bonds_made": "1 Zn–O"}, "atoms_within_3.5_Å_xyz": "H 0.00 0.00 0.00; Zn 0.94 1.21 -0.71; Zn -1.39 -0.52 1.11; Zn -1.63 1.18 -1.46; O -2.47 0.94 0.25; O 1.81 -1.95 -0.43; Zn 1.53 -1.81 1.43; O -0.49 2.63 -0.75; O -0.17 -1.71 2.25; O -0.40 1.34 2.53; O -1.50 -0.45 -2.49; O 2.75 1.26 0.00; Zn -1.67 -2.12 -1.56; O 1.26 1.19 -2.69; O -2.27 -2.27 0.31; In -1.45 2.72 1.20", "H's_wavenumbers_cm⁻¹": [1373, 817, 602], "highest_filled_Kohn–Sham_level_with_over_8%_on_H,_where_near_or_over_the_valence_edge_eV": {"r²SCAN": -0.99, "HSE06": -1.85, "DD-PBE0": -2.63, "HISS": -2.68, "HSE06, relaxed": -1.91}, "formation_energy_eV": {"r²SCAN": 1.08, "HSE06": 1.01, "DD-PBE0": 0.67, "HISS": 0.69, "HSE06, relaxed": 0.99}, "of_which_the_images'_correction_in_r²SCAN_eV": 0.11, "to_add_for_a_free_energy_eV": {"for its H, against 0.05 bar of H₂": {"100 °C": 0.29, "250 °C": 0.41}}}, {"charge": "−1", "searched_as": "a hydroxyl beside two trapped electrons", "starting_structures": "100, of which 65 gave electrons to the conduction band, 6 went to another place or bonding and 1 trapped their charge elsewhere in the film", "hydrogen_is": "a hydroxyl", "hydrogen": [{"nearest_O_Å": 1.011, "next_O_Å": 1.63, "between_those_O_Å": 2.64, "nearest_O's_metals": "Ga at 1.95 Å (5 O), In at 2.15 Å (6 O)", "Bader_charge_e": 0.62}], "trapped_electrons": {"of_the_highest_filled_level": "In with 2 O has 26% (and gains 0.90 e), Zn with 4 O has 6% (and gains 0.11 e)", "closest_of_those_metals": "In–Zn at 2.67 Å, against 3.30 in the perfect film"}, "from_the_chosen_site_Å": 1.88, "film's_change": {"furthest_move": "In by 1.14 Å", "move_over_0.5_Å": "1 In and 2 O", "bonds_broken": "3 In–O and 1 Zn–O", "bonds_made": "1 In–O and 1 Zn–O"}, "atoms_within_3.5_Å_xyz": "H 0.00 0.00 0.00; O -0.46 -0.87 -0.22; O 0.87 1.34 0.35; Ga 1.02 -1.80 -1.10; O 1.38 -0.27 -2.11; In -1.30 -1.74 1.55; Zn -0.40 2.67 -0.47; O 0.54 -0.82 2.56; O -1.21 1.60 -1.99; In 0.59 1.44 2.45; In 2.71 1.03 -0.92; O 2.09 -2.23 0.44; In -2.91 0.89 0.60; Zn 0.48 1.39 -2.82; Zn -2.19 -0.12 -2.36", "H's_wavenumbers_cm⁻¹": [2813, 1290, 1016], "trapped_electrons'_Kohn–Sham_level_eV": {"r²SCAN": 0.11, "HSE06": -0.38, "DD-PBE0": -1.08, "HISS": -0.78}, "formation_energy_eV": {"r²SCAN": 1.05, "HSE06": 0.8, "DD-PBE0": 0.48, "HISS": 0.7}, "of_which_the_images'_correction_in_r²SCAN_eV": 0.08, "to_add_for_a_free_energy_eV": {"for its H, against 0.05 bar of H₂": {"100 °C": 0.44}}, "relaxed_at_+1,_in_r²SCAN_at_the_lower_cutoff": {"over_the_form_given_at_+1_eV": 0.13, "film's_furthest_atom_from_its_first_place_Å": 0.6}}], "level_(+1/−1)_from_the_conduction_edge_eV": {"r²SCAN": 1.06, "HSE06": 0.86, "DD-PBE0": 0.53, "HISS": 0.63}, "that_level_with_each_form_at_−1_eV": {"searched as H⁻ on metal": {"r²SCAN": 1.07, "HSE06": 0.97, "DD-PBE0": 0.63, "HISS": 0.63, "HSE06, relaxed": 0.92}, "searched as a hydroxyl beside two trapped electrons": {"r²SCAN": 1.06, "HSE06": 0.86, "DD-PBE0": 0.53, "HISS": 0.64}}, "stable_charge_at_the_conduction_edge,_before_any_hop": {"r²SCAN": "+1", "HSE06": "+1", "DD-PBE0": "+1", "HISS": "+1"}, "those_methods_agree_on_it": true, "notes": ["In the first form at −1, it settled outside the places or the bonding that were searched, and the values are for where it went.", "In the first form at −1, the film doesn't go back once the defect is undone, but in r²SCAN stays 0.13 eV over where it began.", "In the second form at −1, in r²SCAN, the highest filled level lies over the conduction edge or within 0.3 eV of it, so in a larger cell the band may take its electrons.", "In the second form at −1, relaxing in HSE06 led to another structure, with a move of 1.0 Å, so that has no value."], "note_on_the_runs": "A run of rough relaxations has up to four, with the time of all and the steps of the longest.", "run_times": ["rough r²SCAN relaxations of a search, in our DFT code, 59 runs (162 to 163 atoms): 54 to 4,390 s each on 4 vCPUs (AMD EPYC, Intel Xeon).", "relaxations with a learned potential, and not DFT, 2 runs (163 atoms): 6 to 7 s each on one shared H100.", "r²SCAN relaxation and single point, in our DFT code, 7 runs (162 to 163 atoms): 230 to 1,183 s each on 8 vCPUs (AMD EPYC, Intel Xeon).", "single points in HSE06, DD-PBE0, HISS, with the search for lower states, in our DFT code, 4 runs (163 atoms): 50 to 87 s each on one H100.", "HSE06 relaxation and single point, in our DFT code, 4 runs (163 atoms): 23 to 50 s each on one H100.", "r²SCAN force constants by finite differences, in our DFT code, 3 runs (163 atoms): 215 to 604 s each on 8 vCPUs (AMD EPYC, Intel Xeon).", "the molecule H₂ in each method, in our DFT code (2 atoms): 46 s on one H200.", "rough r²SCAN relaxations of a search, in our DFT code (162 atoms): 7 s on one H200.", "r²SCAN relaxation and single point, in our DFT code (162 atoms): 18 s on one H200.", "single points in HSE06, DD-PBE0, HISS, with the search for lower states, in our DFT code (162 atoms): 35 s on one H200.", "HSE06 relaxation and single point, in our DFT code (162 atoms): 26 s on one H200.", "single points in r²SCAN, HSE06, DD-PBE0, HISS, with the search for lower states, in our DFT code (162 atoms): 97 s on one H200.", "single points in HSE06, with the search for lower states, in our DFT code (162 atoms): 31 s on one H200."]}